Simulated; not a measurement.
{"formula": "CeCrZrO6", "space_group": "P4_2nm", "property": "effective masses", "method": {"name": "r²SCAN+U without spin–orbit coupling or phonons, as the bare bands' conductivity masses, averaged over each edge's carriers at 300 K", "program": "The DFT code and BoltzTraP2 26.3.1"}, "notes": ["A carrier's mass is the harmonic mean over directions.", "The distance to the next band is the least at one k-point, among the states within 0.1 eV of the edge.", "A density-of-states mass is that of one band with both spins which would hold as many carriers.", "The moments are held in their order, which a real crystal may have lost at 300 K. Another order, even of nearly the same energy, can halve or double a heavy mass.", "These masses can depend strongly on the U, and with the same U two codes differed by a quarter in one of our tests. Real carriers in such a crystal may hop as small polarons, which are left out.", "Coordinates of k are in the reciprocal axes of the conventional cell.", "The remaining notes are on the crystal's structure and ground state.", "r²SCAN+U can choose the wrong magnetic order, or give one to a crystal that really has none."], "caution": "Some of these results are doubtful; see the notes after them.", "values": {"electron_mass_mₑ": 6.9, "electron_masses_by_direction_mₑ": {"in the ab plane": 5.3, "along c": 19}, "electron_density_of_states_mass_mₑ": 6.2, "effective_density_of_conduction_states_at_300_K_per_cm3": 3.9e+20, "conduction_bottom_at": "Γ", "distance_to_the_next_conduction_band_of_its_spin_eV": 0.0, "distance_to_the_conduction_bottom_of_the_other_spin_eV": 1.37, "hole_mass_mₑ": 5.3, "hole_masses_by_direction_mₑ": {"in the ab plane": 3.7, "along c": 38}, "hole_density_of_states_mass_mₑ": 8.4, "effective_density_of_valence_states_at_300_K_per_cm3": 6.1e+20, "valence_top_at": "near k = (0.23, 0.23, 0.43)", "distance_to_the_next_valence_band_of_its_spin_eV": 0.0, "distance_to_the_valence_top_of_the_other_spin_eV": 0.22}, "structure": {"cell": {"a": 4.8, "c": 9.802}, "sites": [["Ce", "2a", 0, 0, 0], ["Cr", "2a", 0, 0, 0.3284], ["Zr", "2a", 0, 0, 0.6616], ["O", "4c", 0.1794, 0.1794, 0.4862], ["O", "4c", 0.1962, 0.1962, 0.1839], ["O", "4c", 0.2203, 0.2203, 0.8183]], "relaxed_in": "r²SCAN+U (U = 1 eV on Ce and 1 eV on Cr)", "starting_structure": "a calculated one from the Alexandria database"}, "ground_state": {"method": "r²SCAN+U", "program": "dft", "energy_above_hull_meV_per_atom": 199, "magnetic_order": "ferromagnetic"}, "notes_on_the_results": {"notes": ["HSE06 puts the valence top at Γ, so the holes' masses may differ from these.", "The gap of these bands, 0.67 eV, is well under HSE06's, 1.97, but HSE06 can overstate the gaps of such compounds, so either may be the nearer.", "The conduction band may be cerium's 4f, which r²SCAN misplaces.", "The remaining notes are on the crystal's structure and ground state.", "In our tests on oxides of tetravalent or pentavalent Cr, so narrow a gap in r²SCAN with a U was typically a quarter of HSE06's. So it may be several times too narrow, though the only one that we could set against measurement was too wide."], "on_the_method": {"known_error": "We have no test on magnets or on bands as narrow as its electrons' and holes', whose masses depend strongly on the functional and the U, and whose real carriers often hop as small polarons."}}, "run_times": {"this_property": ["r²SCAN+U single point with band energies, 6 runs (18 atoms, 196 k-points, spin-polarised): from 16 s (bands at 1 k-point) to 1.9 min (bands at 183 k-points) on 16 vCPUs, summing to 6.0 min.", "BoltzTraP2, band interpolation and Boltzmann transport (18 atoms, 12 bands, 343 irreducible k-points): 5 s on 4 vCPUs (AMD EPYC).", "Together these used 97 vCPU-minutes."]}}